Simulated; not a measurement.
{"series": "Defects on Sn's site in SnO2, at a charge of +1, as scatterers of heat", "what_changes": "the guest", "about": "These values are gathered from the members' own records, and the series may have further members that aren't given here. A pair of members is compared in the methods that have both. The methods disagree on it if two put it in opposite orders, each by more than any stated margin, and it's otherwise too close to tell if one is within that margin. Signs are counted likewise. A percentage is null where the mean size is within the margin. Agreement between methods doesn't show that they're right.", "quantities": [{"quantity": "the thermal resistivity that 1e20 defects per cm³ add at 300 K, in m K/kW", "methods_and_checks": ["Each value is from VASP's force constants in that method, our T-matrix for one defect, and phono3py's Boltzmann equation, with our own sum over the three lowest branches. HSE06 and PBEsol take part of their force constants from r²SCAN, so the three aren't independent. Scattering by free carriers is left out, and for dopants that give them the measured added resistivity is typically four times r²SCAN's. For other impurities r²SCAN's is typically off by a factor of 1.6, either way. Both missed our pass mark of 1.5. Defects nearly always lower the conductivity, so the tally of signs says little here."], "members": [{"member": "P", "r²SCAN": 6.49, "HSE06": 6.53, "PBEsol": 7.52}, {"member": "V", "note": "It's rough in HSE06, for a reason that its own record gives.", "r²SCAN": 6.07, "HSE06": 6.64, "PBEsol": 7.65}, {"member": "Fe", "r²SCAN": 5.11, "HSE06": 5.23, "PBEsol": 6.47}, {"member": "Ga", "r²SCAN": 10.5, "HSE06": 10.3, "PBEsol": 12.2}, {"member": "As", "r²SCAN": 3.54, "HSE06": 3.49, "PBEsol": 4.16}, {"member": "Nb", "r²SCAN": 3.12, "HSE06": 3.2, "PBEsol": 3.92}, {"member": "Sb", "r²SCAN": 0.876, "HSE06": 0.919, "PBEsol": 1.1}, {"member": "Ta", "r²SCAN": 5.63, "HSE06": 5.46, "PBEsol": 6.51}, {"member": "Au", "r²SCAN": 3.98, "HSE06": 3.57, "PBEsol": 4.9}], "agreement": {"all methods": {"on_each_member's_sign": {"agree": 9, "disagree": 0}, "on_each_pair's_order": {"agree": 35, "disagree": 1}}, "HSE06 against r²SCAN": {"on_each_member's_sign": {"agree": 9, "disagree": 0}, "on_each_pair's_order": {"agree": 35, "disagree": 1}, "mean_difference": 0.00256, "mean_absolute_difference_as_percent_of_the_mean_size": 3.7, "mean_absolute_difference_in_changes_between_members_as_percent_of_their_mean_size": 9.9}, "PBEsol against r²SCAN": {"on_each_member's_sign": {"agree": 9, "disagree": 0}, "on_each_pair's_order": {"agree": 35, "disagree": 1}, "mean_difference": 1.01, "mean_absolute_difference_as_percent_of_the_mean_size": 20.1, "mean_absolute_difference_in_changes_between_members_as_percent_of_their_mean_size": 18.2}}}, {"quantity": "the fall in the conductivity, as a mean over directions, at 300 K with 1e20 defects per cm³, in per cent", "methods_and_checks": ["Each value is from VASP's force constants in that method, our T-matrix for one defect, and phono3py's Boltzmann equation, with our own sum over the three lowest branches. HSE06 and PBEsol take part of their force constants from r²SCAN, so the three aren't independent. Scattering by free carriers is left out, and for dopants that give them the measured added resistivity is typically four times r²SCAN's. For other impurities r²SCAN's is typically off by a factor of 1.6, either way. Both missed our pass mark of 1.5. Defects nearly always lower the conductivity, so the tally of signs says little here."], "members": [{"member": "P", "r²SCAN": 23.5, "HSE06": 23.9, "PBEsol": 22.5}, {"member": "V", "note": "It's rough in HSE06, for a reason that its own record gives.", "r²SCAN": 22.4, "HSE06": 24.1, "PBEsol": 22.8}, {"member": "Fe", "r²SCAN": 19.5, "HSE06": 20.0, "PBEsol": 20.0}, {"member": "Ga", "r²SCAN": 33.3, "HSE06": 33.1, "PBEsol": 32.0}, {"member": "As", "r²SCAN": 14.4, "HSE06": 14.3, "PBEsol": 13.8}, {"member": "Nb", "r²SCAN": 12.9, "HSE06": 13.3, "PBEsol": 13.2}, {"member": "Sb", "r²SCAN": 4.0, "HSE06": 4.2, "PBEsol": 4.1}, {"member": "Ta", "r²SCAN": 21.1, "HSE06": 20.7, "PBEsol": 20.1}, {"member": "Au", "r²SCAN": 15.9, "HSE06": 14.6, "PBEsol": 15.9}], "agreement": {"margin": 1.0, "all methods": {"on_each_member's_sign": {"agree": 9, "disagree": 0}, "on_each_pair's_order": {"agree": 32, "disagree": 0, "too_close_to_tell": 4}}, "HSE06 against r²SCAN": {"on_each_member's_sign": {"agree": 9, "disagree": 0}, "on_each_pair's_order": {"agree": 32, "disagree": 0, "too_close_to_tell": 4}, "mean_difference": 0.133, "mean_absolute_difference_as_percent_of_the_mean_size": 3.1, "mean_absolute_difference_in_changes_between_members_as_percent_of_their_mean_size": 9.6}, "PBEsol against r²SCAN": {"on_each_member's_sign": {"agree": 9, "disagree": 0}, "on_each_pair's_order": {"agree": 33, "disagree": 0, "too_close_to_tell": 3}, "mean_difference": -0.289, "mean_absolute_difference_as_percent_of_the_mean_size": 3.1, "mean_absolute_difference_in_changes_between_members_as_percent_of_their_mean_size": 8.6}}}, {"quantity": "the guest's mean stiffness against being moved alone, as a change in per cent from that of the atom that it replaces", "methods_and_checks": ["Each value is from VASP's force constants in that method, our T-matrix for one defect, and phono3py's Boltzmann equation, with our own sum over the three lowest branches. HSE06 and PBEsol take part of their force constants from r²SCAN, so the three aren't independent. Scattering by free carriers is left out, and for dopants that give them the measured added resistivity is typically four times r²SCAN's. For other impurities r²SCAN's is typically off by a factor of 1.6, either way. Both missed our pass mark of 1.5."], "members": [{"member": "P", "r²SCAN": -13.0, "HSE06": -3.0, "PBEsol": -7.0}, {"member": "V", "note": "It's rough in HSE06, for a reason that its own record gives.", "r²SCAN": -26.0, "HSE06": -29.0, "PBEsol": -25.0}, {"member": "Fe", "r²SCAN": -13.0, "HSE06": -17.0, "PBEsol": -6.0}, {"member": "Ga", "r²SCAN": -31.0, "HSE06": -31.0, "PBEsol": -30.0}, {"member": "As", "r²SCAN": 2.0, "HSE06": 10.0, "PBEsol": 5.0}, {"member": "Nb", "r²SCAN": -6.0, "HSE06": -4.0, "PBEsol": -3.0}, {"member": "Sb", "r²SCAN": 33.0, "HSE06": 39.0, "PBEsol": 35.0}, {"member": "Ta", "r²SCAN": 5.0, "HSE06": 7.0, "PBEsol": 9.0}, {"member": "Au", "r²SCAN": 65.0, "HSE06": 81.0, "PBEsol": 75.0}], "agreement": {"margin": 2.0, "all methods": {"on_each_member's_sign": {"agree": 8, "disagree": 0, "too_close_to_tell": 1}, "on_each_pair's_order": {"agree": 32, "disagree": 1, "too_close_to_tell": 3}}, "HSE06 against r²SCAN": {"on_each_member's_sign": {"agree": 8, "disagree": 0, "too_close_to_tell": 1}, "on_each_pair's_order": {"agree": 32, "disagree": 1, "too_close_to_tell": 3}, "mean_difference": 4.11, "mean_absolute_difference_as_percent_of_the_mean_size": 26.3, "mean_absolute_difference_in_changes_between_members_as_percent_of_their_mean_size": 22.7}, "PBEsol against r²SCAN": {"on_each_member's_sign": {"agree": 8, "disagree": 0, "too_close_to_tell": 1}, "on_each_pair's_order": {"agree": 35, "disagree": 0, "too_close_to_tell": 1}, "mean_difference": 4.11, "mean_absolute_difference_as_percent_of_the_mean_size": 19.1, "mean_absolute_difference_in_changes_between_members_as_percent_of_their_mean_size": 10.3}}}]}